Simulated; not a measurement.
{"series": "Ions by the loss of F from WF3X, in the gas", "what_changes": "the ligand X", "about": "These values are gathered from the members' own records, and the series may have further members that aren't given here. A pair of members is compared in the methods that have both. The methods disagree on it if two put it in opposite orders, each by more than any stated margin, and it's otherwise too close to tell if one is within that margin. Signs are counted likewise. A percentage is null where the mean size is within the margin. Agreement between methods doesn't show that they're right.", "quantities": [{"quantity": "the threshold at 0 K of dissociative attachment, with the electron on what is lost, in eV", "methods_and_checks": ["A threshold is the least energy that an electron has to bring for the parts at rest, with no barrier or resonance calculated, and a negative one means that the step gives out energy. Single points in PySCF, in a triple-zeta basis with diffuse functions (quadruple zeta for CCSD(T)), on ωB97X-D3(BJ) structures, with a shared spin–orbit shift and, unless the value is vertical, zero-point energy. A member may never have been made. Each ion has the lowest form that any start reached. Other isomers weren't searched for, and may lie lower. Thresholds of attachment aren't checked against measurements."], "members": [{"member": "e⁻ + WHF3 → WHF2 + F⁻ (X = H)", "note": "The doublet of WHF2 lies too close to its quartet to be sure of its spin.", "ωB97M-V": 2.27, "PBE0-D3(BJ)": 2.23, "r²SCAN-D4": 2.38, "B2GP-PLYP-D3(BJ)": 2.23, "CCSD(T)": 2.18}, {"member": "e⁻ + WF4 → WF3 + F⁻ (X = F)", "note": "The doublet of WF3 lies too close to its quartet to be sure of its spin.", "ωB97M-V": 2.17, "PBE0-D3(BJ)": 1.98, "r²SCAN-D4": 2.27, "B2GP-PLYP-D3(BJ)": 2.12, "CCSD(T)": 2.11}, {"member": "e⁻ + WF3Cl → WF2Cl + F⁻ (X = Cl)", "note": "The triplet of WF3Cl lies too close to its singlet to be sure of its spin.", "ωB97M-V": 1.85, "PBE0-D3(BJ)": 1.69, "r²SCAN-D4": 2.02, "B2GP-PLYP-D3(BJ)": 1.83, "CCSD(T)": 1.8}, {"member": "e⁻ + WF3(NH2) → WF2(NH2) + F⁻ (X = NH2, amido)", "note": "The methods disagree on the spin of WF2(NH2): the quartet is lower in PBE0-D3(BJ) and r²SCAN-D4, by up to 0.15 eV. The relaxed WF2(NH2) is taken as the doublet in every method.", "ωB97M-V": 1.85, "PBE0-D3(BJ)": 1.84, "r²SCAN-D4": 2.02, "B2GP-PLYP-D3(BJ)": 1.85, "CCSD(T)": 1.89}, {"member": "e⁻ + WF3(OH) → WF2(OH) + F⁻ (X = OH, hydroxo)", "note": "The doublet of WF2(OH) lies too close to its quartet to be sure of its spin.", "ωB97M-V": 2.24, "PBE0-D3(BJ)": 2.05, "r²SCAN-D4": 2.32, "B2GP-PLYP-D3(BJ)": 2.2, "CCSD(T)": 2.17}], "agreement": {"margin": 0.05, "all methods": {"on_each_member's_sign": {"agree": 5, "disagree": 0}, "on_each_pair's_order": {"agree": 7, "disagree": 0, "too_close_to_tell": 3}}, "PBE0-D3(BJ) against ωB97M-V": {"on_each_member's_sign": {"agree": 5, "disagree": 0}, "on_each_pair's_order": {"agree": 8, "disagree": 0, "too_close_to_tell": 2}, "mean_difference": -0.118, "mean_absolute_difference_as_percent_of_the_mean_size": 5.7, "mean_absolute_difference_in_changes_between_members_as_percent_of_their_mean_size": 41.5}, "r²SCAN-D4 against ωB97M-V": {"on_each_member's_sign": {"agree": 5, "disagree": 0}, "on_each_pair's_order": {"agree": 7, "disagree": 0, "too_close_to_tell": 3}, "mean_difference": 0.126, "mean_absolute_difference_as_percent_of_the_mean_size": 6.1, "mean_absolute_difference_in_changes_between_members_as_percent_of_their_mean_size": 20.3}, "B2GP-PLYP-D3(BJ) against ωB97M-V": {"on_each_member's_sign": {"agree": 5, "disagree": 0}, "on_each_pair's_order": {"agree": 8, "disagree": 0, "too_close_to_tell": 2}, "mean_difference": -0.03, "mean_absolute_difference_as_percent_of_the_mean_size": 1.4, "mean_absolute_difference_in_changes_between_members_as_percent_of_their_mean_size": 9.8}, "CCSD(T) against ωB97M-V": {"on_each_member's_sign": {"agree": 5, "disagree": 0}, "on_each_pair's_order": {"agree": 8, "disagree": 0, "too_close_to_tell": 2}, "mean_difference": -0.046, "mean_absolute_difference_as_percent_of_the_mean_size": 3.0, "mean_absolute_difference_in_changes_between_members_as_percent_of_their_mean_size": 22.8}}}, {"quantity": "the threshold at 0 K of dissociative ionisation, in eV", "methods_and_checks": ["A threshold is the least energy that an electron has to bring for the parts at rest, with no barrier or resonance calculated, and a negative one means that the step gives out energy. Single points in PySCF, in a triple-zeta basis with diffuse functions (quadruple zeta for CCSD(T)), on ωB97X-D3(BJ) structures, with a shared spin–orbit shift and, unless the value is vertical, zero-point energy. A member may never have been made. Each ion has the lowest form that any start reached. Other isomers weren't searched for, and may lie lower. The check that follows covers only the members that are marked as within it. On 16 measured thresholds of dissociative ionisation (of halomethanes, three hydrides and three carbonyls), ωB97M-V is off by a mean of 0.25 eV (2.1%), which passes the limit of 3% that was set beforehand, as do its trends."], "members": [{"member": "e⁻ + WHF3 → WHF2⁺ + F + 2 e⁻ (X = H)", "ωB97M-V": 13.81, "PBE0-D3(BJ)": 13.68, "r²SCAN-D4": 13.79, "B2GP-PLYP-D3(BJ)": 13.73, "CCSD(T)": 13.71}, {"member": "e⁻ + WF4 → WF3⁺ + F + 2 e⁻ (X = F)", "note": "The methods disagree on the spin of WF3⁺: the triplet is lower in PBE0-D3(BJ) and B2GP-PLYP-D3(BJ), by up to 0.09 eV. The relaxed WF3⁺ is taken as the singlet in every method. In ωB97M-V, WF3⁺ is a mixture of spins (⟨S²⟩ is 0.47, against 0.00 for a pure singlet), and no energy is corrected for that.", "ωB97M-V": 13.88, "PBE0-D3(BJ)": 13.72, "r²SCAN-D4": 13.83, "B2GP-PLYP-D3(BJ)": 13.9, "CCSD(T)": 13.96}, {"member": "e⁻ + WF3Cl → WF2Cl⁺ + F + 2 e⁻ (X = Cl)", "note": "The triplet of WF3Cl lies too close to its singlet to be sure of its spin. The singlet of WF2Cl⁺ lies too close to its triplet to be sure of its spin.", "ωB97M-V": 13.59, "PBE0-D3(BJ)": 13.3, "r²SCAN-D4": 13.56, "B2GP-PLYP-D3(BJ)": 13.51, "CCSD(T)": 13.56}, {"member": "e⁻ + WF3(NH2) → WF2(NH2)⁺ + F + 2 e⁻ (X = NH2, amido)", "note": "The methods disagree on the spin of WF2(NH2)⁺: the singlet is lower in ωB97M-V, by up to 0.02 eV. The relaxed WF2(NH2)⁺ is taken as the triplet in every method.", "ωB97M-V": 13.04, "PBE0-D3(BJ)": 12.7, "r²SCAN-D4": 12.93, "B2GP-PLYP-D3(BJ)": 12.97, "CCSD(T)": 13.06}, {"member": "e⁻ + WF3(OH) → WF2(OH)⁺ + F + 2 e⁻ (X = OH, hydroxo)", "note": "The methods disagree on the spin of WF2(OH)⁺: the triplet is lower in PBE0-D3(BJ), by up to 0.03 eV. The relaxed WF2(OH)⁺ is taken as the singlet in every method. In ωB97M-V, WF2(OH)⁺ is a mixture of spins (⟨S²⟩ is 0.37, against 0.00 for a pure singlet), and no energy is corrected for that.", "ωB97M-V": 13.14, "PBE0-D3(BJ)": 13.01, "r²SCAN-D4": 13.15, "B2GP-PLYP-D3(BJ)": 13.17, "CCSD(T)": 13.22}], "agreement": {"margin": 0.05, "all methods": {"on_each_member's_sign": {"agree": 5, "disagree": 0}, "on_each_pair's_order": {"agree": 9, "disagree": 0, "too_close_to_tell": 1}}, "PBE0-D3(BJ) against ωB97M-V": {"on_each_member's_sign": {"agree": 5, "disagree": 0}, "on_each_pair's_order": {"agree": 9, "disagree": 0, "too_close_to_tell": 1}, "mean_difference": -0.21, "mean_absolute_difference_as_percent_of_the_mean_size": 1.6, "mean_absolute_difference_in_changes_between_members_as_percent_of_their_mean_size": 24.7}, "r²SCAN-D4 against ωB97M-V": {"on_each_member's_sign": {"agree": 5, "disagree": 0}, "on_each_pair's_order": {"agree": 9, "disagree": 0, "too_close_to_tell": 1}, "mean_difference": -0.04, "mean_absolute_difference_as_percent_of_the_mean_size": 0.3, "mean_absolute_difference_in_changes_between_members_as_percent_of_their_mean_size": 11.5}, "B2GP-PLYP-D3(BJ) against ωB97M-V": {"on_each_member's_sign": {"agree": 5, "disagree": 0}, "on_each_pair's_order": {"agree": 10, "disagree": 0}, "mean_difference": -0.036, "mean_absolute_difference_as_percent_of_the_mean_size": 0.4, "mean_absolute_difference_in_changes_between_members_as_percent_of_their_mean_size": 13.6}, "CCSD(T) against ωB97M-V": {"on_each_member's_sign": {"agree": 5, "disagree": 0}, "on_each_pair's_order": {"agree": 10, "disagree": 0}, "mean_difference": 0.01, "mean_absolute_difference_as_percent_of_the_mean_size": 0.5, "mean_absolute_difference_in_changes_between_members_as_percent_of_their_mean_size": 20.0}}}, {"quantity": "the threshold at 0 K of dissociative attachment, with the electron on what remains, in eV", "methods_and_checks": ["A threshold is the least energy that an electron has to bring for the parts at rest, with no barrier or resonance calculated, and a negative one means that the step gives out energy. Single points in PySCF, in a triple-zeta basis with diffuse functions (quadruple zeta for CCSD(T)), on ωB97X-D3(BJ) structures, with a shared spin–orbit shift and, unless the value is vertical, zero-point energy. A member may never have been made. Each ion has the lowest form that any start reached. Other isomers weren't searched for, and may lie lower. Thresholds of attachment aren't checked against measurements."], "members": [{"member": "e⁻ + WHF3 → WHF2⁻ + F (X = H)", "note": "The singlet of WHF2⁻ lies too close to its triplet to be sure of its spin.", "ωB97M-V": 4.41, "PBE0-D3(BJ)": 4.44, "r²SCAN-D4": 4.63, "B2GP-PLYP-D3(BJ)": 4.42, "CCSD(T)": 4.3}, {"member": "e⁻ + WF4 → WF3⁻ + F (X = F)", "ωB97M-V": 4.25, "PBE0-D3(BJ)": 4.11, "r²SCAN-D4": 4.45, "B2GP-PLYP-D3(BJ)": 4.22, "CCSD(T)": 4.14}, {"member": "e⁻ + WF3Cl → WF2Cl⁻ + F (X = Cl)", "note": "The triplet of WF3Cl lies too close to its singlet to be sure of its spin.", "ωB97M-V": 3.83, "PBE0-D3(BJ)": 3.74, "r²SCAN-D4": 4.12, "B2GP-PLYP-D3(BJ)": 3.83, "CCSD(T)": 3.74}, {"member": "e⁻ + WF3(NH2) → WF2(NH2)⁻ + F (X = NH2, amido)", "note": "In the reference determinant of B2GP-PLYP-D3(BJ), WF2(NH2)⁻ is a mixture of spins (⟨S²⟩ is 2.20, against 2.00 for a pure triplet), which makes B2GP-PLYP-D3(BJ) less sure.", "ωB97M-V": 4.48, "PBE0-D3(BJ)": 4.3, "r²SCAN-D4": 4.63, "B2GP-PLYP-D3(BJ)": 4.48, "CCSD(T)": 4.39}, {"member": "e⁻ + WF3(OH) → WF2(OH)⁻ + F (X = OH, hydroxo)", "ωB97M-V": 4.48, "PBE0-D3(BJ)": 4.32, "r²SCAN-D4": 4.62, "B2GP-PLYP-D3(BJ)": 4.45, "CCSD(T)": 4.33}], "agreement": {"margin": 0.05, "all methods": {"on_each_member's_sign": {"agree": 5, "disagree": 0}, "on_each_pair's_order": {"agree": 7, "disagree": 2, "too_close_to_tell": 1}}, "PBE0-D3(BJ) against ωB97M-V": {"on_each_member's_sign": {"agree": 5, "disagree": 0}, "on_each_pair's_order": {"agree": 7, "disagree": 2, "too_close_to_tell": 1}, "mean_difference": -0.108, "mean_absolute_difference_as_percent_of_the_mean_size": 2.8, "mean_absolute_difference_in_changes_between_members_as_percent_of_their_mean_size": 32.0}, "r²SCAN-D4 against ωB97M-V": {"on_each_member's_sign": {"agree": 5, "disagree": 0}, "on_each_pair's_order": {"agree": 7, "disagree": 0, "too_close_to_tell": 3}, "mean_difference": 0.2, "mean_absolute_difference_as_percent_of_the_mean_size": 4.7, "mean_absolute_difference_in_changes_between_members_as_percent_of_their_mean_size": 24.2}, "B2GP-PLYP-D3(BJ) against ωB97M-V": {"on_each_member's_sign": {"agree": 5, "disagree": 0}, "on_each_pair's_order": {"agree": 8, "disagree": 0, "too_close_to_tell": 2}, "mean_difference": -0.01, "mean_absolute_difference_as_percent_of_the_mean_size": 0.3, "mean_absolute_difference_in_changes_between_members_as_percent_of_their_mean_size": 7.2}, "CCSD(T) against ωB97M-V": {"on_each_member's_sign": {"agree": 5, "disagree": 0}, "on_each_pair's_order": {"agree": 8, "disagree": 0, "too_close_to_tell": 2}, "mean_difference": -0.11, "mean_absolute_difference_as_percent_of_the_mean_size": 2.6, "mean_absolute_difference_in_changes_between_members_as_percent_of_their_mean_size": 9.2}}}]}